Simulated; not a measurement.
{"formula": "YSbAs2", "space_group": "Pm", "property": "electric field gradients and quadrupole couplings", "method": {"name": "r²SCAN+rVV10", "program": "dft", "known_error": "In our tests on 74 crystals, 83 quadrupole couplings of various elements lay typically 10% from the measured ones, and within 25% four times in five, though small ones can be far off."}, "notes": ["The gradients are for atoms at rest. Vzz is the tensor's principal value of largest size. A coupling is the size of eQVzz/h, for the isotope's tabulated quadrupole moment Q (Stone, IAEA, INDC(NDS)-0833, 2021). A site's number counts its element's sites in the structure's order.", "Spin–orbit coupling is left out, which can move the gradients at and beside Sb. In our tests it moved some heavy elements' by next to nothing, and Bi's in Bi₂Se₃ by over half."], "caution": "Some of these results are doubtful; see the notes after them.", "values": {"sites": {"Y": {"Vzz_1e21_V_per_m2": 1.78, "asymmetry": 0.29}, "Sb": {"Vzz_1e21_V_per_m2": -8.22, "asymmetry": 0.24, "isotope": "121Sb", "quadrupole_coupling_size_MHz": 108, "highest_NQR_line_MHz": 32.0}, "As1": {"Vzz_1e21_V_per_m2": -25.3, "asymmetry": 0.19, "Vzz_axis": "towards a neighbouring Y", "isotope": "75As", "quadrupole_coupling_size_MHz": 190, "highest_NQR_line_MHz": 95.8}, "As2": {"Vzz_1e21_V_per_m2": 23.4, "asymmetry": 0.08, "Vzz_axis": "towards a neighbouring Sb", "isotope": "75As", "quadrupole_coupling_size_MHz": 176, "highest_NQR_line_MHz": 87.9}}}, "structure": {"cell": {"a": 4.19, "b": 4.089, "c": 5.928, "beta": 92.33}, "sites": [["Y", "1a", 0, 0, 0], ["Sb", "1b", 0.3947, 0.5, 0.5608], ["As", "1a", 0.9677, 0, 0.5072], ["As", "1b", 0.4931, 0.5, 0.0139]], "relaxed_in": "r²SCAN+rVV10", "starting_structure": "a calculated one from the Alexandria database"}, "ground_state": {"method": "r²SCAN+rVV10", "program": "dft", "energy_above_hull_meV_per_atom": 73, "magnetic_order": "none"}, "notes_on_the_results": {"notes": ["By Löwdin's projections, As1's p orbital along the axis of Vzz holds 1.52 electrons, and the two across it 1.11 each on average; As2's p orbital along the axis of Vzz holds 1.07 electrons, and the two across it 1.44 each on average. These counts move charge from anions to cations, so they compare only between sites with like neighbours, and to about 0.03 electron. In our tests such counts followed large changes of a gradient, but not always those of about 10%.", "At Y and Sb, a coarser mesh of k-points may change the gradient by up to a quarter, or by 0.04 × 10²¹ V/m² where it is small."]}, "run_times": {"this_property": ["r²SCAN+rVV10 single point with electric field gradients, 2 runs (4 atoms): 25 s (3,920 k-points) and 69 s (10,108 k-points) on 16 vCPUs (AMD EPYC).", "r²SCAN+rVV10 single point (4 atoms, 2,112 k-points): 35 s on 16 vCPUs (AMD EPYC).", "Together these used 34 vCPU-minutes."]}}